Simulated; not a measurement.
{"formula": "ScAs3O9", "space_group": "Cc", "property": "Bader charges", "method": {"name": "r²SCAN, with Bader's analysis of the density", "program": "our DFT code", "known_error": "In our tests on over 100 crystals, our DFT code's and VASP's mean charges of an element differed by 0.01 e in the median, and by about 0.3 e at most, in perchlorates, where our DFT code's match a calculation with all the electrons."}, "notes": ["A Bader charge is not an oxidation state: in a salt it's usually smaller, and in an alloy it also counts how the atoms share the space.", "Our own script averages the atoms' charges, and gives any maximum of the density on a bond between two like atoms of a non-metal or metalloid to those atoms.", "The remaining notes are on the crystal's structure and ground state.", "The gap in r²SCAN is typically 20 to 30% too narrow, by our tests."], "structure": {"cell": {"a": 14.098, "b": 6.803, "c": 10.083, "beta": 127.53}, "sites": [["Sc", "4a", 0, 0.2323, 0], ["As", "4a", 0.1373, 0.107, 0.8233], ["As", "4a", 0.2382, 0.4435, 0.7203], ["As", "4a", 0.3606, 0.0791, 0.6731], ["O", "4a", 0.0259, 0.1107, 0.8338], ["O", "4a", 0.1296, 0.0526, 0.1952], ["O", "4a", 0.1483, 0.3425, 0.7673], ["O", "4a", 0.1521, 0.3935, 0.0761], ["O", "4a", 0.2519, 0.2579, 0.6124], ["O", "4a", 0.2784, 0.0954, 0.0162], ["O", "4a", 0.3664, 0.488, 0.3941], ["O", "4a", 0.4019, 0.0255, 0.3474], ["O", "4a", 0.4621, 0.1721, 0.6605]], "relaxed_in": "r²SCAN", "starting_structure": "a calculated one from the Alexandria database"}, "values": {"mean_charges_e": {"Sc": 2.22, "As": 2.88, "O": -1.21}, "mean_basin_volumes_Å3": {"Sc": 8.5, "As": 8.0, "O": 17.3}}, "ground_state": {"method": "r²SCAN", "program": "our DFT code", "energy_above_hull_meV_per_atom": 20, "magnetic_order": "none"}, "run_times": {"this_property": ["Our DFT code, r²SCAN single point with Bader charges (26 atoms, 108 k-points): 27 s on 16 vCPUs (AMD EPYC)."]}}